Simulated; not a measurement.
{"formula": "Zr2Co", "space_group": "I4/mcm", "property": "relaxed structure and ground state", "method": {"name": "rev-vdW-DF2", "program": "VASP 6.6.1", "in_general": "The crystal is relaxed with density functional theory in VASP, a plane-wave PAW code, using rev-vdW-DF2, a nonlocal van der Waals functional, with spin. DFT starts from a learned potential's guess (PET-MAD or PET-OMat) where that lies near the starting structure, and from the starting structure too where the guess goes far. A few collinear magnetic orders are tried wherever a moment survives, and the relaxation keeps the starting symmetry unless such an order lowers it. All this is at 0 K, for perfectly ordered crystals, without zero-point energy, spin–orbit coupling or a Hubbard U. VASP gives the energies, forces and stresses, and our own optimiser moves the atoms and the cell, with the stress corrected for the finite cutoff."}, "structure": {"cell": {"a": 6.284, "c": 5.469}, "sites": [["Zr", "8h", 0.1707, 0.6707, 0], ["Co", "4a", 0, 0, 0.25]], "relaxed_in": "rev-vdW-DF2", "starting_structure": "a measured one from the Crystallography Open Database", "before_relaxation": {"space_group": "I4/mcm", "cell": {"a": 6.364, "c": 5.518}, "sites": [["Zr", "8h", 0.1704, 0.6704, 0], ["Co", "4a", 0, 0, 0.25]]}}, "values": {"volume_Å3_per_atom": 18.0, "density_g_per_cm3": 7.42, "formation_energy_eV_per_atom": -0.292, "band_gap_eV": 0.0, "magnetic_order": "none"}, "measured": ["Measured at an unlisted temperature: a = 6.364 Å and c = 5.518 Å (Havinga et al., Journal of the Less-Common Metals 27, 169, 1972; COD 1524514). The relaxed volume is 3.4% smaller. In the measured cell, the relaxed fractional coordinates put every atom within 0.01 Å of its measured place."], "notes_on_the_results": {"notes": ["Relaxed Zr₂Co: space group I4/mcm, 6 atoms in the primitive cell, 18.00 Å³ per atom, 7.42 g/cm³", "Neighbours: Zr has 4 Co at 2.70 Å and 11 Zr at 3.03 to 3.48 Å. Co has 8 Zr at 2.70 Å and 2 Co at 2.73 Å.", "Formation energy: −0.292 eV per atom, from hcp Zr (space group P6_3/mmc) and ferromagnetic hcp Co (space group P6_3/mmc).", "Magnetism: no moments. No lower state came from starting with parallel or opposed spins.", "Band gap (rev-vdW-DF2): none, so it is a metal. The density of states at the Fermi level, averaged over about 0.1 eV, is 1.33 per eV per atom."]}, "run_times": {"this_calculation": ["VASP, rev-vdW-DF2 single point, 11 runs: from 39 s (6 atoms, 45 k-points, spin-polarised, light settings) to 5.5 min (12 atoms, 108 k-points, spin-polarised, light settings) on 16 vCPUs, summing to 23 min.", "The learned potential PET-OMat, finite-difference Hessian to precondition DFT's relaxation, 2 runs (6 atoms): 6 to 7 s each on 4 vCPUs (AMD EPYC).", "VASP, rev-vdW-DF2 relaxation, 2 runs (6 atoms, 4 steps): 3.0 min (192 k-points) and 5.8 min (8×8×8 k-mesh) on 16 vCPUs (AMD EPYC).", "VASP, rev-vdW-DF2 single point with band energies (6 atoms, 8×8×8 k-mesh, bands at 106 k-points): 2.7 min on 16 vCPUs (Intel Xeon).", "Together these used 9.3 vCPU-hours."]}}